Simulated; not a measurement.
{"material": "amorphous LaTaO₄ on 4H-SiC", "family": "amorphous insulators on GaN and silicon carbide", "design": {"channel": "4H-SiC", "host": "La", "guest": "Ta", "share": 0.5, "nitrogen": 0}, "what": "one periodic stack of amorphous LaTaO₄ and 4H-SiC(0001), with two interfaces", "formula": "La15Ta15C120H24O72Si120", "method": "Quenched from the melt with the learned potential PET-MAD, and partly relaxed in r²SCAN with the channel's inner planes held. The barriers use this stack's line-up, HSE06 edges for the channel, and dielectric-dependent PBE0 edges for the vibrating glass. The channel is two mirrored halves, whose backs are capped with hydrogen and face each other across a gap.", "check_against_measurements": {"summary": "Barriers for holes were compared with 18 photoemission values from three groups, mostly of simple oxides on GaN. A change of insulator within one group's values was 0.63 eV off, against 1.03 eV for predicting no change, but among the metal oxides alone it was hardly better than predicting no change. Barriers for electrons failed the same check (1.6 eV off, no better than no change), and oxynitrides, the interface's own dipole and the other properties are unchecked.", "properties": {"barrier for holes": {"bar": "missed, with an error in a change of 0.63 eV, where 0.5 was allowed and predicting no change gives 1.03", "least_change_taken_as_resolved": "0.65 eV"}}, "failed": {"barrier for electrons": "an error in a change of 1.63 eV, against a bar of 0.50 and 1.60 for predicting no change"}}, "known_limit": "Against 12 measured cases on GaN and SiC, ten of this method's conduction edges were within about 0.8 eV, as often high as low. MgO's was about 3 eV too low, and that of an oxide of Al and Ti 1.5 eV too high. So a change in the barrier for electrons between insulators was no better than predicting none.", "caveats": ["By our own rule, a cell is partly crystallised if its cations' strongest Bragg peak is over half a perfect crystal's. Glassy ones have 0.15 to 0.4 of it, and some lie between.", "The hybrid's gaps of these glasses can miss those of real films by about 2 eV either way. Silica's is 9.9 eV against a measured 8.9 (Afanas'ev and Stesmans, 2000), and MgO's barriers on GaN are 2.3 eV for holes and 0.1 for electrons, against a measured 1.2 and 2.8 (Supardan and colleagues, 2019)."], "quench_ps": 13.8, "partly_crystallised": false, "strongest_bragg_peak_of_the_cations": 0.287, "barriers_ev": {"electrons": 0.529, "holes": 2.132}, "r2scan_gap_at_one_k_point_ev": 2.701, "largest_force_left_ev_angstrom": 0.096, "structure_from_learned_potential": {"lattice_angstrom": [[9.228, 5.328, 0.0], [-9.228, 5.328, 0.0], [0.0, 0.0, 45.555]], "sites_fractional": [["Si", 0.9957, 0.5033, 0.6012], ["Si", 0.166, 0.8347, 0.6026], ["Si", 0.9981, 0.9998, 0.6004], ["Si", 0.1625, 0.3337, 0.6009], ["Si", 0.3236, 0.6642, 0.6014], ["Si", 0.3306, 0.1737, 0.601], ["Si", 0.4986, 0.5029, 0.6013], ["Si", 0.6696, 0.8356, 0.6011], ["Si", 0.5005, 0.9973, 0.6032], ["Si", 0.6628, 0.3312, 0.6028], ["Si", 0.8299, 0.6668, 0.602], ["Si", 0.8342, 0.1693, 0.6014], ["C", 0.1625, 0.6686, 0.5872], ["C", 0.3338, 0.0038, 0.5896], ["C", 0.1629, 0.1676, 0.5871], ["C", 0.3299, 0.5, 0.5882], ["C", 0.4965, 0.83, 0.5885], ["C", 0.4991, 0.3362, 0.5878], ["C", 0.6646, 0.6672, 0.5875], ["C", 0.8341, 0.0031, 0.5873], ["C", 0.6654, 0.1653, 0.5888], ["C", 0.8287, 0.4988, 0.588], ["C", 0.9994, 0.8341, 0.5884], ["C", 0.9985, 0.3369, 0.5879], ["Si", 0.1659, 0.6672, 0.5461], ["Si", 0.3336, 0.0006, 0.5471], ["Si", 0.166, 0.1667, 0.5459], ["Si", 0.3329, 0.5002, 0.5463], ["Si", 0.4992, 0.8327, 0.5467], ["Si", 0.5003, 0.3341, 0.5464], ["Si", 0.6661, 0.6664, 0.5463], ["Si", 0.8334, 0.0006, 0.546], ["Si", 0.6663, 0.1663, 0.5468], ["Si", 0.8323, 0.4995, 0.5466], ["Si", 0.0, 0.8333, 0.5465], ["Si", 0.9996, 0.334, 0.5463], ["C", 0.1667, 0.5, 0.5326], ["C", 0.3333, 0.8333, 0.5326], ["C", 0.1667, 1.0, 0.5326], ["C", 0.3333, 0.3333, 0.5326], ["C", 0.5, 0.6667, 0.5326], ["C", 0.5, 0.1667, 0.5326], ["C", 0.6667, 0.5, 0.5326], ["C", 0.8333, 0.8333, 0.5326], ["C", 0.6667, 1.0, 0.5326], ["C", 0.8333, 0.3333, 0.5326], ["C", 0.0, 0.6667, 0.5326], ["C", 0.0, 0.1667, 0.5326], ["Si", 0.1667, 0.5, 0.491], ["Si", 0.3333, 0.8333, 0.491], ["Si", 0.1667, 1.0, 0.491], ["Si", 0.3333, 0.3333, 0.491], ["Si", 0.5, 0.6667, 0.491], ["Si", 0.5, 0.1667, 0.491], ["Si", 0.6667, 0.5, 0.491], ["Si", 0.8333, 0.8333, 0.491], ["Si", 0.6667, 1.0, 0.491], ["Si", 0.8333, 0.3333, 0.491], ["Si", 0.0, 0.6667, 0.491], ["Si", 0.0, 0.1667, 0.491], ["C", 0.1667, 0.6667, 0.4772], ["C", 0.3333, 0.0, 0.4772], ["C", 0.1667, 0.1667, 0.4772], ["C", 0.3333, 0.5, 0.4772], ["C", 0.5, 0.8333, 0.4772], ["C", 0.5, 0.3333, 0.4772], ["C", 0.6667, 0.6667, 0.4772], ["C", 0.8333, 0.0, 0.4772], ["C", 0.6667, 0.1667, 0.4772], ["C", 0.8333, 0.5, 0.4772], ["C", 0.0, 0.8333, 0.4772], ["C", 0.0, 0.3333, 0.4772], ["Si", 0.1667, 0.6667, 0.4357], ["Si", 0.3333, 0.0, 0.4357], ["Si", 0.1667, 0.1667, 0.4357], ["Si", 0.3333, 0.5, 0.4357], ["Si", 0.5, 0.8333, 0.4357], ["Si", 0.5, 0.3333, 0.4357], ["Si", 0.6667, 0.6667, 0.4357], ["Si", 0.8333, 0.0, 0.4357], ["Si", 0.6667, 0.1667, 0.4357], ["Si", 0.8333, 0.5, 0.4357], ["Si", 0.0, 0.8333, 0.4357], ["Si", 0.0, 0.3333, 0.4357], ["C", 1.0, 0.5, 0.4221], ["C", 0.1667, 0.8333, 0.4221], ["C", 0.0, 0.0, 0.4221], ["C", 0.1667, 0.3333, 0.4221], ["C", 0.3333, 0.6667, 0.4221], ["C", 0.3333, 0.1667, 0.4221], ["C", 0.5, 0.5, 0.4221], ["C", 0.6667, 0.8333, 0.4221], ["C", 0.5, 1.0, 0.4221], ["C", 0.6667, 0.3333, 0.4221], ["C", 0.8333, 0.6667, 0.4221], ["C", 0.8333, 0.1667, 0.4221], ["Si", 1.0, 0.5, 0.3805], ["Si", 0.1667, 0.8333, 0.3805], ["Si", 0.0, 0.0, 0.3805], ["Si", 0.1667, 0.3333, 0.3805], ["Si", 0.3333, 0.6667, 0.3805], ["Si", 0.3333, 0.1667, 0.3805], ["Si", 0.5, 0.5, 0.3805], ["Si", 0.6667, 0.8333, 0.3805], ["Si", 0.5, 1.0, 0.3805], ["Si", 0.6667, 0.3333, 0.3805], ["Si", 0.8333, 0.6667, 0.3805], ["Si", 0.8333, 0.1667, 0.3805], ["C", 0.1667, 0.6667, 0.3666], ["C", 0.3333, 0.0, 0.3666], ["C", 0.1667, 0.1667, 0.3666], ["C", 0.3333, 0.5, 0.3666], ["C", 0.5, 0.8333, 0.3666], ["C", 0.5, 0.3333, 0.3666], ["C", 0.6667, 0.6667, 0.3666], ["C", 0.8333, 0.0, 0.3666], ["C", 0.6667, 0.1667, 0.3666], ["C", 0.8333, 0.5, 0.3666], ["C", 0.0, 0.8333, 0.3666], ["C", 0.0, 0.3333, 0.3666], ["H", 0.1667, 0.6667, 0.3431], ["H", 0.3333, 0.0, 0.3431], ["H", 0.1667, 0.1667, 0.3431], ["H", 0.3333, 0.5, 0.3431], ["H", 0.5, 0.8333, 0.3431], ["H", 0.5, 0.3333, 0.3431], ["H", 0.6667, 0.6667, 0.3431], ["H", 0.8333, 0.0, 0.3431], ["H", 0.6667, 0.1667, 0.3431], ["H", 0.8333, 0.5, 0.3431], ["H", 0.0, 0.8333, 0.3431], ["H", 0.0, 0.3333, 0.3431], ["Si", 0.999, 0.5016, 0.0006], ["Si", 0.1673, 0.8367, 0.0006], ["Si", 0.997, 0.9966, 0.9988], ["Si", 0.1673, 0.3351, 0.001], ["Si", 0.3305, 0.6651, 0.0014], ["Si", 0.3342, 0.1688, 0.0008], ["Si", 0.5009, 0.5003, 0.0014], ["Si", 0.6692, 0.831, 0.9987], ["Si", 0.499, 0.0011, 0.9994], ["Si", 0.6643, 0.3333, 1.0], ["Si", 0.8345, 0.6642, 0.0008], ["Si", 0.8326, 0.1648, 0.9991], ["C", 0.1653, 0.6681, 0.014], ["C", 0.3344, 0.002, 0.0141], ["C", 0.165, 0.1663, 0.0129], ["C", 0.3334, 0.5002, 0.0144], ["C", 0.5004, 0.8334, 0.0125], ["C", 0.4997, 0.3335, 0.0146], ["C", 0.6675, 0.6662, 0.014], ["C", 0.8327, 0.9991, 0.0132], ["C", 0.6662, 0.1664, 0.013], ["C", 0.8322, 0.4967, 0.0141], ["C", 0.0002, 0.8337, 0.014], ["C", 0.9995, 0.3337, 0.0134], ["Si", 0.1661, 0.667, 0.0556], ["Si", 0.3338, 0.0005, 0.0555], ["Si", 0.166, 0.1663, 0.0551], ["Si", 0.3333, 0.4999, 0.0558], ["Si", 0.5006, 0.8338, 0.0548], ["Si", 0.5002, 0.3333, 0.0557], ["Si", 0.667, 0.667, 0.0553], ["Si", 0.8331, 0.9996, 0.0548], ["Si", 0.6665, 0.1665, 0.0549], ["Si", 0.833, 0.4991, 0.0555], ["Si", 0.0, 0.8337, 0.0553], ["Si", 0.9996, 0.3331, 0.0552], ["C", 0.1667, 0.5, 0.069], ["C", 0.3333, 0.8333, 0.069], ["C", 0.1667, 1.0, 0.069], ["C", 0.3333, 0.3333, 0.069], ["C", 0.5, 0.6667, 0.069], ["C", 0.5, 0.1667, 0.069], ["C", 0.6667, 0.5, 0.069], ["C", 0.8333, 0.8333, 0.069], ["C", 0.6667, 1.0, 0.069], ["C", 0.8333, 0.3333, 0.069], ["C", 0.0, 0.6667, 0.069], ["C", 0.0, 0.1667, 0.069], ["Si", 0.1667, 0.5, 0.1105], ["Si", 0.3333, 0.8333, 0.1105], ["Si", 0.1667, 1.0, 0.1105], ["Si", 0.3333, 0.3333, 0.1105], ["Si", 0.5, 0.6667, 0.1105], ["Si", 0.5, 0.1667, 0.1105], ["Si", 0.6667, 0.5, 0.1105], ["Si", 0.8333, 0.8333, 0.1105], ["Si", 0.6667, 1.0, 0.1105], ["Si", 0.8333, 0.3333, 0.1105], ["Si", 0.0, 0.6667, 0.1105], ["Si", 0.0, 0.1667, 0.1105], ["C", 0.1667, 0.6667, 0.1244], ["C", 0.3333, 0.0, 0.1244], ["C", 0.1667, 0.1667, 0.1244], ["C", 0.3333, 0.5, 0.1244], ["C", 0.5, 0.8333, 0.1244], ["C", 0.5, 0.3333, 0.1244], ["C", 0.6667, 0.6667, 0.1244], ["C", 0.8333, 0.0, 0.1244], ["C", 0.6667, 0.1667, 0.1244], ["C", 0.8333, 0.5, 0.1244], ["C", 0.0, 0.8333, 0.1244], ["C", 0.0, 0.3333, 0.1244], ["Si", 0.1667, 0.6667, 0.1658], ["Si", 0.3333, 0.0, 0.1658], ["Si", 0.1667, 0.1667, 0.1658], ["Si", 0.3333, 0.5, 0.1658], ["Si", 0.5, 0.8333, 0.1658], ["Si", 0.5, 0.3333, 0.1658], ["Si", 0.6667, 0.6667, 0.1658], ["Si", 0.8333, 0.0, 0.1658], ["Si", 0.6667, 0.1667, 0.1658], ["Si", 0.8333, 0.5, 0.1658], ["Si", 0.0, 0.8333, 0.1658], ["Si", 0.0, 0.3333, 0.1658], ["C", 1.0, 0.5, 0.1795], ["C", 0.1667, 0.8333, 0.1795], ["C", 0.0, 0.0, 0.1795], ["C", 0.1667, 0.3333, 0.1795], ["C", 0.3333, 0.6667, 0.1795], ["C", 0.3333, 0.1667, 0.1795], ["C", 0.5, 0.5, 0.1795], ["C", 0.6667, 0.8333, 0.1795], ["C", 0.5, 1.0, 0.1795], ["C", 0.6667, 0.3333, 0.1795], ["C", 0.8333, 0.6667, 0.1795], ["C", 0.8333, 0.1667, 0.1795], ["Si", 1.0, 0.5, 0.2211], ["Si", 0.1667, 0.8333, 0.2211], ["Si", 0.0, 0.0, 0.2211], ["Si", 0.1667, 0.3333, 0.2211], ["Si", 0.3333, 0.6667, 0.2211], ["Si", 0.3333, 0.1667, 0.2211], ["Si", 0.5, 0.5, 0.2211], ["Si", 0.6667, 0.8333, 0.2211], ["Si", 0.5, 1.0, 0.2211], ["Si", 0.6667, 0.3333, 0.2211], ["Si", 0.8333, 0.6667, 0.2211], ["Si", 0.8333, 0.1667, 0.2211], ["C", 0.1667, 0.6667, 0.2349], ["C", 0.3333, 0.0, 0.2349], ["C", 0.1667, 0.1667, 0.2349], ["C", 0.3333, 0.5, 0.2349], ["C", 0.5, 0.8333, 0.2349], ["C", 0.5, 0.3333, 0.2349], ["C", 0.6667, 0.6667, 0.2349], ["C", 0.8333, 0.0, 0.2349], ["C", 0.6667, 0.1667, 0.2349], ["C", 0.8333, 0.5, 0.2349], ["C", 0.0, 0.8333, 0.2349], ["C", 0.0, 0.3333, 0.2349], ["H", 0.1667, 0.6667, 0.2584], ["H", 0.3333, 0.0, 0.2584], ["H", 0.1667, 0.1667, 0.2584], ["H", 0.3333, 0.5, 0.2584], ["H", 0.5, 0.8333, 0.2584], ["H", 0.5, 0.3333, 0.2584], ["H", 0.6667, 0.6667, 0.2584], ["H", 0.8333, 0.0, 0.2584], ["H", 0.6667, 0.1667, 0.2584], ["H", 0.8333, 0.5, 0.2584], ["H", 0.0, 0.8333, 0.2584], ["H", 0.0, 0.3333, 0.2584], ["Ta", 0.1372, 0.6547, 0.6657], ["O", 0.3114, 0.804, 0.6866], ["Ta", 0.7736, 0.9103, 0.7265], ["O", 0.7729, 0.7685, 0.8497], ["O", 0.0687, 0.4407, 0.7529], ["O", 0.27, 0.5952, 0.9087], ["La", 0.3305, 0.1277, 0.8683], ["O", 0.4891, 0.0016, 0.9628], ["O", 0.1962, 0.9524, 0.7145], ["O", 0.3131, 0.9145, 0.8486], ["Ta", 0.9864, 0.1428, 0.6615], ["Ta", 0.2236, 0.4882, 0.7284], ["O", 0.3565, 0.6557, 0.7484], ["O", 0.833, 0.1674, 0.9633], ["La", 0.7469, 0.2402, 0.9265], ["La", 0.3759, 0.0572, 0.6689], ["O", 0.7248, 0.8993, 0.7669], ["O", 0.644, 0.4955, 0.9124], ["O", 0.3468, 0.3394, 0.9124], ["Ta", 0.5518, 0.3484, 0.8106], ["O", 0.9949, 0.7422, 0.8874], ["Ta", 0.3173, 0.9961, 0.9368], ["O", 0.6517, 0.3338, 0.9638], ["La", 0.3668, 0.8767, 0.7358], ["O", 0.5013, 0.9839, 0.639], ["O", 0.9799, 0.9682, 0.7396], ["La", 0.9912, 0.5405, 0.7882], ["O", 0.3371, 0.8796, 0.9099], ["O", 0.7482, 0.2173, 0.7592], ["O", 0.0112, 0.5092, 0.9636], ["Ta", 0.0758, 0.259, 0.8358], ["O", 0.267, 0.3501, 0.7408], ["O", 0.1906, 0.0253, 0.9132], ["O", 0.8416, 0.6551, 0.966], ["O", 0.0074, 0.7026, 0.75], ["O", 0.824, 0.6663, 0.637], ["O", 0.1236, 0.5147, 0.6933], ["O", 0.2344, 0.9423, 0.7741], ["O", 0.3883, 0.1459, 0.8147], ["O", 0.0014, 0.5188, 0.6375], ["Ta", 0.1495, 0.4896, 0.9401], ["O", 0.4589, 0.3146, 0.6863], ["O", 0.2961, 0.6529, 0.6376], ["O", 0.258, 0.7268, 0.8044], ["O", 0.6703, 0.0259, 0.8974], ["O", 0.1729, 0.8292, 0.6388], ["La", 0.0732, 0.1504, 0.9252], ["O", 0.01, 0.7034, 0.8271], ["O", 0.3865, 0.6381, 0.8463], ["O", 0.1565, 0.2203, 0.6858], ["O", 0.8601, 0.1777, 0.6377], ["O", 0.4855, 0.5012, 0.6381], ["O", 0.5036, 0.966, 0.7878], ["La", 0.2019, 0.6694, 0.8616], ["Ta", 0.6277, 0.2675, 0.7401], ["O", 0.8642, 0.0529, 0.6943], ["O", 0.1715, 0.3497, 0.9638], ["O", 0.9032, 0.9661, 0.894], ["La", 0.7677, 0.0889, 0.7977], ["O", 0.5149, 0.111, 0.7154], ["O", 0.4982, 0.2842, 0.7666], ["La", 0.7223, 0.5038, 0.672], ["O", 0.5461, 0.3449, 0.8525], ["La", 0.5094, 0.7696, 0.6675], ["Ta", 0.3343, 0.9339, 0.8067], ["O", 0.0006, 0.0103, 0.6377], ["O", 0.515, 0.5022, 0.8097], ["O", 0.3682, 0.5203, 0.6906], ["O", 0.3122, 0.6467, 0.9654], ["O", 0.5907, 0.8758, 0.7148], ["La", 0.4967, 0.8091, 0.9302], ["O", 0.3409, 0.174, 0.9643], ["O", 0.6866, 0.8452, 0.6362], ["O", 0.1846, 0.8558, 0.9646], ["O", 0.0558, 0.1884, 0.7978], ["O", 0.7859, 0.7526, 0.711], ["O", 0.9937, 0.9909, 0.9631], ["O", 0.6404, 0.9129, 0.8339], ["Ta", 0.0022, 0.8097, 0.7202], ["O", 0.741, 0.3942, 0.8046], ["O", 0.0651, 0.4267, 0.8315], ["O", 0.4882, 0.1808, 0.9178], ["La", 0.8289, 0.7497, 0.9253], ["O", 0.1565, 0.3224, 0.6376], ["O", 0.8909, 0.131, 0.8507], ["Ta", 0.3389, 0.3634, 0.6669], ["La", 0.2029, 0.1413, 0.7622], ["O", 0.6707, 0.8206, 0.963], ["O", 0.9978, 0.6914, 0.6873], ["La", 0.4869, 0.5225, 0.8697], ["O", 0.4954, 0.4879, 0.9655], ["O", 0.0096, 0.3455, 0.9154], ["O", 0.7436, 0.4349, 0.721], ["O", 0.0942, 0.0075, 0.845], ["O", 0.653, 0.3235, 0.6383], ["O", 0.322, 0.1938, 0.6368], ["La", 0.4793, 0.7057, 0.8004], ["Ta", 0.7353, 0.9319, 0.8711], ["O", 0.242, 0.3042, 0.8568], ["Ta", 0.499, 0.3594, 0.9361], ["Ta", 0.9661, 0.8126, 0.8523], ["O", 0.6199, 0.7559, 0.8947]]}, "structure_after_r2scan": {"lattice_angstrom": [[9.228, 5.328, 0.0], [-9.228, 5.328, 0.0], [0.0, 0.0, 45.555]], "sites_fractional": [["Si", 0.9972, 0.5015, 0.6011], ["Si", 0.1674, 0.8328, 0.6027], ["Si", 0.9993, 0.9986, 0.6006], ["Si", 0.1641, 0.3315, 0.6008], ["Si", 0.3256, 0.6624, 0.6008], ["Si", 0.3314, 0.1708, 0.601], ["Si", 0.4995, 0.5008, 0.601], ["Si", 0.6711, 0.8339, 0.6007], ["Si", 0.5026, 0.9959, 0.6028], ["Si", 0.6639, 0.3297, 0.6027], ["Si", 0.8298, 0.664, 0.6023], ["Si", 0.8355, 0.1679, 0.6016], ["C", 0.1638, 0.667, 0.5871], ["C", 0.3349, 0.0019, 0.5895], ["C", 0.1641, 0.1656, 0.587], ["C", 0.3309, 0.4982, 0.5879], ["C", 0.498, 0.8288, 0.5882], ["C", 0.4997, 0.3341, 0.5878], ["C", 0.6656, 0.6654, 0.5873], ["C", 0.8354, 0.0022, 0.5873], ["C", 0.6671, 0.1644, 0.5887], ["C", 0.83, 0.4974, 0.588], ["C", 0.9998, 0.8322, 0.5889], ["C", 0.9997, 0.3351, 0.588], ["Si", 0.166, 0.667, 0.5461], ["Si", 0.3337, 0.0003, 0.5471], ["Si", 0.1661, 0.1663, 0.5459], ["Si", 0.3329, 0.4997, 0.5462], ["Si", 0.4994, 0.8323, 0.5466], ["Si", 0.5004, 0.3337, 0.5464], ["Si", 0.6663, 0.6659, 0.5463], ["Si", 0.8338, 0.0006, 0.5461], ["Si", 0.6669, 0.1662, 0.5468], ["Si", 0.8324, 0.4993, 0.5467], ["Si", 0.0, 0.8329, 0.5468], ["Si", 0.9998, 0.3337, 0.5463], ["C", 0.1667, 0.5, 0.5326], ["C", 0.3333, 0.8333, 0.5326], ["C", 0.1667, 1.0, 0.5326], ["C", 0.3333, 0.3333, 0.5326], ["C", 0.5, 0.6667, 0.5326], ["C", 0.5, 0.1667, 0.5326], ["C", 0.6667, 0.5, 0.5326], ["C", 0.8333, 0.8333, 0.5326], ["C", 0.6667, 1.0, 0.5326], ["C", 0.8333, 0.3333, 0.5326], ["C", 0.0, 0.6667, 0.5326], ["C", 0.0, 0.1667, 0.5326], ["Si", 0.1667, 0.5, 0.491], ["Si", 0.3333, 0.8333, 0.491], ["Si", 0.1667, 1.0, 0.491], ["Si", 0.3333, 0.3333, 0.491], ["Si", 0.5, 0.6667, 0.491], ["Si", 0.5, 0.1667, 0.491], ["Si", 0.6667, 0.5, 0.491], ["Si", 0.8333, 0.8333, 0.491], ["Si", 0.6667, 1.0, 0.491], ["Si", 0.8333, 0.3333, 0.491], ["Si", 0.0, 0.6667, 0.491], ["Si", 0.0, 0.1667, 0.491], ["C", 0.1667, 0.6667, 0.4772], ["C", 0.3333, 0.0, 0.4772], ["C", 0.1667, 0.1667, 0.4772], ["C", 0.3333, 0.5, 0.4772], ["C", 0.5, 0.8333, 0.4772], ["C", 0.5, 0.3333, 0.4772], ["C", 0.6667, 0.6667, 0.4772], ["C", 0.8333, 0.0, 0.4772], ["C", 0.6667, 0.1667, 0.4772], ["C", 0.8333, 0.5, 0.4772], ["C", 0.0, 0.8333, 0.4772], ["C", 0.0, 0.3333, 0.4772], ["Si", 0.1667, 0.6667, 0.4357], ["Si", 0.3333, 0.0, 0.4357], ["Si", 0.1667, 0.1667, 0.4357], ["Si", 0.3333, 0.5, 0.4357], ["Si", 0.5, 0.8333, 0.4357], ["Si", 0.5, 0.3333, 0.4357], ["Si", 0.6667, 0.6667, 0.4357], ["Si", 0.8333, 0.0, 0.4357], ["Si", 0.6667, 0.1667, 0.4357], ["Si", 0.8333, 0.5, 0.4357], ["Si", 0.0, 0.8333, 0.4357], ["Si", 0.0, 0.3333, 0.4357], ["C", 1.0, 0.5, 0.4221], ["C", 0.1667, 0.8333, 0.4221], ["C", 0.0, 0.0, 0.4221], ["C", 0.1667, 0.3333, 0.4221], ["C", 0.3333, 0.6667, 0.4221], ["C", 0.3333, 0.1667, 0.4221], ["C", 0.5, 0.5, 0.4221], ["C", 0.6667, 0.8333, 0.4221], ["C", 0.5, 1.0, 0.4221], ["C", 0.6667, 0.3333, 0.4221], ["C", 0.8333, 0.6667, 0.4221], ["C", 0.8333, 0.1667, 0.4221], ["Si", 1.0, 0.5, 0.3805], ["Si", 0.1667, 0.8333, 0.3805], ["Si", 0.0, 0.0, 0.3805], ["Si", 0.1667, 0.3333, 0.3805], ["Si", 0.3333, 0.6667, 0.3805], ["Si", 0.3333, 0.1667, 0.3805], ["Si", 0.5, 0.5, 0.3805], ["Si", 0.6667, 0.8333, 0.3805], ["Si", 0.5, 1.0, 0.3805], ["Si", 0.6667, 0.3333, 0.3805], ["Si", 0.8333, 0.6667, 0.3805], ["Si", 0.8333, 0.1667, 0.3805], ["C", 0.1667, 0.6667, 0.3666], ["C", 0.3333, 0.0, 0.3666], ["C", 0.1667, 0.1667, 0.3666], ["C", 0.3333, 0.5, 0.3666], ["C", 0.5, 0.8333, 0.3666], ["C", 0.5, 0.3333, 0.3666], ["C", 0.6667, 0.6667, 0.3666], ["C", 0.8333, 0.0, 0.3666], ["C", 0.6667, 0.1667, 0.3666], ["C", 0.8333, 0.5, 0.3666], ["C", 0.0, 0.8333, 0.3666], ["C", 0.0, 0.3333, 0.3666], ["H", 0.1667, 0.6667, 0.3431], ["H", 0.3333, 0.0, 0.3431], ["H", 0.1667, 0.1667, 0.3431], ["H", 0.3333, 0.5, 0.3431], ["H", 0.5, 0.8333, 0.3431], ["H", 0.5, 0.3333, 0.3431], ["H", 0.6667, 0.6667, 0.3431], ["H", 0.8333, 0.0, 0.3431], ["H", 0.6667, 0.1667, 0.3431], ["H", 0.8333, 0.5, 0.3431], ["H", 0.0, 0.8333, 0.3431], ["H", 0.0, 0.3333, 0.3431], ["Si", 0.9994, 0.5021, 0.0006], ["Si", 0.1679, 0.8362, 0.0003], ["Si", 0.9979, 0.9966, 0.9985], ["Si", 0.1682, 0.3361, 0.0009], ["Si", 0.3322, 0.6656, 0.0012], ["Si", 0.3353, 0.1695, 0.0006], ["Si", 0.502, 0.5005, 0.0013], ["Si", 0.6691, 0.8311, 0.9984], ["Si", 0.5005, 0.0006, 0.9995], ["Si", 0.6658, 0.3335, 1.0], ["Si", 0.8345, 0.665, 0.0007], ["Si", 0.8335, 0.1648, 0.9991], ["C", 0.1664, 0.6683, 0.0138], ["C", 0.335, 0.0022, 0.0138], ["C", 0.166, 0.167, 0.0126], ["C", 0.3345, 0.5006, 0.0143], ["C", 0.501, 0.8334, 0.0126], ["C", 0.5007, 0.3337, 0.0145], ["C", 0.6679, 0.6666, 0.014], ["C", 0.8335, 0.999, 0.013], ["C", 0.6672, 0.1665, 0.013], ["C", 0.833, 0.4977, 0.0141], ["C", 0.0012, 0.8338, 0.0138], ["C", 0.0003, 0.3343, 0.0133], ["Si", 0.1663, 0.6671, 0.0554], ["Si", 0.3338, 0.0005, 0.0553], ["Si", 0.1661, 0.1664, 0.0549], ["Si", 0.3336, 0.5, 0.0556], ["Si", 0.5005, 0.8335, 0.0548], ["Si", 0.5003, 0.3332, 0.0556], ["Si", 0.667, 0.667, 0.0552], ["Si", 0.8331, 0.9994, 0.0546], ["Si", 0.6666, 0.1664, 0.0548], ["Si", 0.8332, 0.4992, 0.0554], ["Si", 0.0002, 0.8336, 0.0551], ["Si", 0.9996, 0.3332, 0.0551], ["C", 0.1667, 0.5, 0.069], ["C", 0.3333, 0.8333, 0.069], ["C", 0.1667, 1.0, 0.069], ["C", 0.3333, 0.3333, 0.069], ["C", 0.5, 0.6667, 0.069], ["C", 0.5, 0.1667, 0.069], ["C", 0.6667, 0.5, 0.069], ["C", 0.8333, 0.8333, 0.069], ["C", 0.6667, 1.0, 0.069], ["C", 0.8333, 0.3333, 0.069], ["C", 0.0, 0.6667, 0.069], ["C", 0.0, 0.1667, 0.069], ["Si", 0.1667, 0.5, 0.1105], ["Si", 0.3333, 0.8333, 0.1105], ["Si", 0.1667, 1.0, 0.1105], ["Si", 0.3333, 0.3333, 0.1105], ["Si", 0.5, 0.6667, 0.1105], ["Si", 0.5, 0.1667, 0.1105], ["Si", 0.6667, 0.5, 0.1105], ["Si", 0.8333, 0.8333, 0.1105], ["Si", 0.6667, 1.0, 0.1105], ["Si", 0.8333, 0.3333, 0.1105], ["Si", 0.0, 0.6667, 0.1105], ["Si", 0.0, 0.1667, 0.1105], ["C", 0.1667, 0.6667, 0.1244], ["C", 0.3333, 0.0, 0.1244], ["C", 0.1667, 0.1667, 0.1244], ["C", 0.3333, 0.5, 0.1244], ["C", 0.5, 0.8333, 0.1244], ["C", 0.5, 0.3333, 0.1244], ["C", 0.6667, 0.6667, 0.1244], ["C", 0.8333, 0.0, 0.1244], ["C", 0.6667, 0.1667, 0.1244], ["C", 0.8333, 0.5, 0.1244], ["C", 0.0, 0.8333, 0.1244], ["C", 0.0, 0.3333, 0.1244], ["Si", 0.1667, 0.6667, 0.1658], ["Si", 0.3333, 0.0, 0.1658], ["Si", 0.1667, 0.1667, 0.1658], ["Si", 0.3333, 0.5, 0.1658], ["Si", 0.5, 0.8333, 0.1658], ["Si", 0.5, 0.3333, 0.1658], ["Si", 0.6667, 0.6667, 0.1658], ["Si", 0.8333, 0.0, 0.1658], ["Si", 0.6667, 0.1667, 0.1658], ["Si", 0.8333, 0.5, 0.1658], ["Si", 0.0, 0.8333, 0.1658], ["Si", 0.0, 0.3333, 0.1658], ["C", 1.0, 0.5, 0.1795], ["C", 0.1667, 0.8333, 0.1795], ["C", 0.0, 0.0, 0.1795], ["C", 0.1667, 0.3333, 0.1795], ["C", 0.3333, 0.6667, 0.1795], ["C", 0.3333, 0.1667, 0.1795], ["C", 0.5, 0.5, 0.1795], ["C", 0.6667, 0.8333, 0.1795], ["C", 0.5, 1.0, 0.1795], ["C", 0.6667, 0.3333, 0.1795], ["C", 0.8333, 0.6667, 0.1795], ["C", 0.8333, 0.1667, 0.1795], ["Si", 1.0, 0.5, 0.2211], ["Si", 0.1667, 0.8333, 0.2211], ["Si", 0.0, 0.0, 0.2211], ["Si", 0.1667, 0.3333, 0.2211], ["Si", 0.3333, 0.6667, 0.2211], ["Si", 0.3333, 0.1667, 0.2211], ["Si", 0.5, 0.5, 0.2211], ["Si", 0.6667, 0.8333, 0.2211], ["Si", 0.5, 1.0, 0.2211], ["Si", 0.6667, 0.3333, 0.2211], ["Si", 0.8333, 0.6667, 0.2211], ["Si", 0.8333, 0.1667, 0.2211], ["C", 0.1667, 0.6667, 0.2349], ["C", 0.3333, 0.0, 0.2349], ["C", 0.1667, 0.1667, 0.2349], ["C", 0.3333, 0.5, 0.2349], ["C", 0.5, 0.8333, 0.2349], ["C", 0.5, 0.3333, 0.2349], ["C", 0.6667, 0.6667, 0.2349], ["C", 0.8333, 0.0, 0.2349], ["C", 0.6667, 0.1667, 0.2349], ["C", 0.8333, 0.5, 0.2349], ["C", 0.0, 0.8333, 0.2349], ["C", 0.0, 0.3333, 0.2349], ["H", 0.1667, 0.6667, 0.2584], ["H", 0.3333, 0.0, 0.2584], ["H", 0.1667, 0.1667, 0.2584], ["H", 0.3333, 0.5, 0.2584], ["H", 0.5, 0.8333, 0.2584], ["H", 0.5, 0.3333, 0.2584], ["H", 0.6667, 0.6667, 0.2584], ["H", 0.8333, 0.0, 0.2584], ["H", 0.6667, 0.1667, 0.2584], ["H", 0.8333, 0.5, 0.2584], ["H", 0.0, 0.8333, 0.2584], ["H", 0.0, 0.3333, 0.2584], ["Ta", 0.1455, 0.6494, 0.665], ["O", 0.3197, 0.801, 0.6857], ["Ta", 0.7779, 0.8859, 0.7263], ["O", 0.7963, 0.7627, 0.8507], ["O", 0.0692, 0.3939, 0.7497], ["O", 0.266, 0.601, 0.9087], ["La", 0.3508, 0.1038, 0.8686], ["O", 0.492, 0.9993, 0.9628], ["O", 0.2034, 0.9459, 0.7137], ["O", 0.2912, 0.8747, 0.8475], ["Ta", 0.9864, 0.14, 0.662], ["Ta", 0.2319, 0.4662, 0.7264], ["O", 0.3452, 0.6342, 0.7477], ["O", 0.8353, 0.1672, 0.9633], ["La", 0.7496, 0.2357, 0.9266], ["La", 0.3849, 0.0528, 0.6689], ["O", 0.7318, 0.8685, 0.7668], ["O", 0.6583, 0.4964, 0.9126], ["O", 0.3601, 0.3487, 0.9117], ["Ta", 0.5817, 0.3329, 0.8119], ["O", 0.0076, 0.7346, 0.8868], ["Ta", 0.3236, 0.9981, 0.9378], ["O", 0.6553, 0.3328, 0.9638], ["La", 0.3712, 0.8593, 0.736], ["O", 0.5065, 0.9822, 0.6384], ["O", 0.9854, 0.9482, 0.7389], ["La", 0.0152, 0.5159, 0.7855], ["O", 0.3583, 0.8988, 0.9093], ["O", 0.7568, 0.1882, 0.7586], ["O", 0.0094, 0.5089, 0.9635], ["Ta", 0.0995, 0.2149, 0.8326], ["O", 0.3095, 0.3574, 0.7408], ["O", 0.1999, 0.0279, 0.9128], ["O", 0.8399, 0.6564, 0.9658], ["O", 0.0455, 0.6932, 0.7484], ["O", 0.8204, 0.6572, 0.6374], ["O", 0.1346, 0.5113, 0.6922], ["O", 0.2544, 0.9393, 0.776], ["O", 0.4491, 0.1198, 0.8182], ["O", 0.0037, 0.5145, 0.6373], ["Ta", 0.1494, 0.493, 0.9404], ["O", 0.4592, 0.3056, 0.6859], ["O", 0.3006, 0.6491, 0.637], ["O", 0.2636, 0.699, 0.8031], ["O", 0.6776, 0.0253, 0.8946], ["O", 0.1777, 0.8271, 0.6387], ["La", 0.0879, 0.1569, 0.9257], ["O", 0.008, 0.6692, 0.826], ["O", 0.3951, 0.6132, 0.8449], ["O", 0.1567, 0.2324, 0.6877], ["O", 0.8613, 0.1749, 0.6382], ["O", 0.4861, 0.4981, 0.6377], ["O", 0.5092, 0.9259, 0.7858], ["La", 0.1982, 0.6245, 0.8579], ["Ta", 0.6403, 0.2497, 0.7417], ["O", 0.8679, 0.0336, 0.6941], ["O", 0.1724, 0.3525, 0.9637], ["O", 0.9113, 0.9727, 0.8963], ["La", 0.776, 0.0606, 0.7974], ["O", 0.519, 0.0997, 0.7164], ["O", 0.5114, 0.265, 0.7687], ["La", 0.7306, 0.4958, 0.6729], ["O", 0.5757, 0.3322, 0.8537], ["La", 0.515, 0.7637, 0.6669], ["Ta", 0.349, 0.9117, 0.8069], ["O", 0.005, 0.0116, 0.6379], ["O", 0.5442, 0.4875, 0.8104], ["O", 0.3811, 0.5184, 0.6896], ["O", 0.3154, 0.6486, 0.965], ["O", 0.594, 0.8515, 0.7152], ["La", 0.5002, 0.8053, 0.9286], ["O", 0.3438, 0.1758, 0.964], ["O", 0.6906, 0.8429, 0.6357], ["O", 0.1851, 0.8526, 0.9641], ["O", 0.0832, 0.1572, 0.794], ["O", 0.7921, 0.7282, 0.7115], ["O", 0.9978, 0.9913, 0.9628], ["O", 0.6429, 0.8909, 0.8338], ["Ta", 0.013, 0.7938, 0.7204], ["O", 0.7676, 0.3805, 0.8026], ["O", 0.0861, 0.3842, 0.8274], ["O", 0.4956, 0.1846, 0.9182], ["La", 0.8476, 0.7566, 0.9246], ["O", 0.1597, 0.3181, 0.6374], ["O", 0.9043, 0.1007, 0.8464], ["Ta", 0.3421, 0.3574, 0.666], ["La", 0.2217, 0.131, 0.755], ["O", 0.668, 0.8216, 0.9628], ["O", 0.0033, 0.6827, 0.6862], ["La", 0.5131, 0.5104, 0.868], ["O", 0.4978, 0.4888, 0.9653], ["O", 0.0141, 0.3469, 0.915], ["O", 0.754, 0.4153, 0.7216], ["O", 0.1066, 0.9987, 0.8436], ["O", 0.6543, 0.3199, 0.6382], ["O", 0.3229, 0.1878, 0.637], ["La", 0.4852, 0.6773, 0.7987], ["Ta", 0.7464, 0.9268, 0.8709], ["O", 0.2757, 0.2823, 0.8525], ["Ta", 0.5087, 0.3644, 0.9361], ["Ta", 0.9852, 0.7968, 0.8505], ["O", 0.6306, 0.7509, 0.8941]]}, "definitions": "The barrier for holes is the channel's valence edge less the insulator's, and that for electrons is the insulator's conduction edge less the channel's. By our own rule, the glass's valence edge passes over one filled level for every 20 anions, which in oxides usually puts it 0.2 to 0.7 eV under the highest, and with nitrogen can put it further. Its conduction edge passes over up to as many empty levels that are spread over fewer than ten atoms.", "run_times": ["r²SCAN and HSE06 on the channel's crystal (8 atoms): 8 s on 16 vCPUs (Intel Xeon).", "melt, quench and vibrations of the glass with PET-MAD, 6 runs (96 atoms): 707 to 2,110 s each on 4 vCPUs (AMD EPYC, Intel Xeon).", "r²SCAN relaxation of the glass in the DFT code, 6 runs (96 atoms): 249 to 568 s each on 16 vCPUs (AMD EPYC).", "levels of the glass in the DFT code, once with HSE06 and twice with dielectric-dependent PBE0, 6 runs (96 atoms): 239 to 573 s each on 16 vCPUs (AMD EPYC, Intel Xeon).", "melt and quench of the insulator on the channel with PET-MAD, 10 runs (270 atoms): 1,051 to 1,424 s each on 16 vCPUs (AMD EPYC).", "r²SCAN relaxation of the stack in the DFT code, 10 runs (366 atoms): 294 to 514 s each on 16 vCPUs (AMD EPYC, Intel Xeon)."]}